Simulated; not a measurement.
{"formula": "SrAgIrF6", "space_group": "P-31c", "property": "point defect", "of": {"defect": "F vacancy"}, "method": {"name": "r²SCAN supercell at one k-point, searched from several starting structures in PBEsol, corrected for its size, and set against HSE06's band edges", "program": "VASP 6.6.1, with our DFT code for the band edges and the permittivity, and pydefect 0.10.1 for the correction", "known_error": "Seven anion vacancies' levels were 0.6 eV from measured ones on average; formation energies were 0.5 eV off for Schottky and Frenkel pairs, nearly all in halides, and a like calculation of neutral oxygen vacancies was 0.8 eV off."}, "notes": ["The band edges are HSE06's, by our DFT code, 3.8 eV apart. Aligned by the mean electrostatic potential, HSE06's valence-band top lies 1.00 eV below r²SCAN's, and its conduction-band bottom 0.45 eV above r²SCAN's, whose gap is 2.33 eV with the supercell's settings. These values leave out spin–orbit coupling, which narrows the ground state's gap by 0.32 eV. Unless it is said below, a deep level stays put while those edges move, so its depth changes by that edge's shift.", "Only the nearest neighbours are listed, so longer bonds may be left out.", "The remaining notes are on the crystal's structure and ground state.", "r²SCAN puts Cu's and Ag's filled d levels too high, so such a compound's gap is typically 1 to 2 eV too narrow, and can close.", "With spin–orbit coupling a gap in r²SCAN is usually too narrow, so it needn't be nearer the real one than the gap without."], "caution": "Some of these results are doubtful; see the notes after them.", "values": {"stable_charges": null, "transition_levels": null, "formation_energy_with_fermi_level_at_valence_band_top_eV": null, "formation_energy_with_fermi_level_in_mid_gap_eV": null}, "structure": {"cell": {"a": 6.322, "c": 7.324}, "sites": [["Ag", "2b", 0, 0, 0], ["Sr", "2c", "1/3", "2/3", 0.25], ["Ir", "2d", "2/3", "1/3", 0.25], ["F", "12i", 0.0542, 0.3839, 0.6206]], "relaxed_in": "r²SCAN", "starting_structure": "a calculated one from the Alexandria database"}, "ground_state": {"method": "r²SCAN", "program": "our DFT code", "energy_above_hull_meV_per_atom": 76, "magnetic_order": "none"}, "notes_on_the_results": {"notes": ["By its imaginary polar vibration the perfect crystal would distort at 0 K, and these numbers are for the undistorted form.", "Charges from +1 to −3 were calculated, in a supercell of 54 atoms whose images lie 9.7 Å apart. There, at one mean-value k-point, away from Γ, VASP relaxed eleven defect structures with PBEsol, and then, with r²SCAN, the best at each charge that the defect held. A relaxation stops, often at its first step in the second functional, once it is predicted to gain under 4 meV more in the first or 8 meV in the second, and that gain is counted. One that runs out of steps may have up to 50 meV left. The size correction (after Kumagai and Oba) uses a static permittivity taken as 7 to 90 by axis. In our DFT code's perturbation theory with r²SCAN a polar vibration is imaginary, at 48i cm⁻¹, so the crystal has no static permittivity of its own, and that vibration is taken as real and very soft.", "The defect's levels aren't settled, since at a charge of +1, 0, −1, −2 and −3 the whole cell rearranged. Started from the same rearrangement, the perfect supercell falls by 0.52 eV in PBEsol, so at the search's rough settings the crystal itself isn't stable.", "The study goes on without counting those runs of the defect, so none of the numbers below is settled. That leaves no calculated state at a charge of +1, 0, −2 and −3, though one there may be stable. It may lie far lower, so any formation energy below may be far too high, and any charge beyond those that were calculated is a guess. Started from the distortion around one of the defect's states, the perfect supercell falls by 0.53 eV in PBEsol, and each state's energy may hold a gain of that kind. As the Fermi level rises through the gap, the defect's charge goes from 0 to −1. (0/−1) isn't settled: at a charge of 0, a state that holds its hole may be missing. It isn't known whether the defect can turn positive.", "At a charge of −1, one Ag atom nearby moves 1.1 Å towards the site, and then has 6 F at 2.51 to 3.05 Å, 1 Ir at 2.77 Å and 1 Ag at 2.87 Å, while 2 other Ag atoms move 0.6 to 0.8 Å.", "Formation energy, not settled: 1.87 eV with the Fermi level in mid-gap (3.61 eV or less at the valence-band top and −0.02 eV at the conduction-band bottom), under the conditions of growth that favour the defect most, with a chemical potential, counted from the element at 0 K, of −2.19 eV for F, in equilibrium with elemental Ir, solid SrF₂ from the Materials Project and solid SrIrF₆ (structure by analogy). Where the energy is below zero, the defect would form until it had moved the Fermi level. These energies put the crystal 76 meV per atom above its competing phases of other formulas, so it is taken as level with them, which narrows the chemical potentials' range or fixes them.", "At a charge of +1, 0, −1, −2 and −3 at least one starting structure didn't settle, or rearranged the whole cell, and is left out. Not every starting structure settled in the search for a distortion that traps a hole at a charge of −1, so a lower state at a charge of 0 may have been missed.", "These further numbers aren't settled. States at a charge of +1, 0, −1, −2 and −3 aren't counted, since the whole cell rearranged. If they are counted, then by r²SCAN's own states, at +1, 0, −1, −2 and −3, (+1/0) lies 1.73 eV above the valence-band top, (0/−1) lies 1.11 eV below the conduction-band bottom, (−1/−3) lies 0.87 eV below the conduction-band bottom and the uncounted state at a charge of −2 misses being stable by 0.18 eV. A rearranged cell's energy may include the 0.52 eV that the perfect supercell gains too. The formation energy in mid-gap is then 1.00 eV, under the conditions of growth that favour the defect most.", "The remaining notes are on the crystal's structure and ground state.", "The crystal's relaxation moved far from the starting structure."]}, "run_times": {"this_property": ["Our DFT code, r²SCAN single point (18 atoms, 4×4×4 k-mesh): 12 s on 4 vCPUs (AMD EPYC).", "Our DFT code, HSE06 single point with band energies (18 atoms, 4×4×4 k-mesh, bands at 3 k-points): 2.7 min on 16 vCPUs (Intel Xeon).", "Our DFT code, r²SCAN single point with band energies (18 atoms, 81 k-points, bands at 4 k-points): 10 s on 4 vCPUs (Intel Xeon).", "Our DFT code, r²SCAN DFPT Γ-point phonons, permittivity and Born charges with their ground state (18 atoms, 81 k-points, further k-points of its own for the field's response): 1.9 min on 16 vCPUs (Intel Xeon).", "pydefect, finite-size charge corrections, 17 runs: 2 to 4 s each on 4 vCPUs, summing to 40 s.", "Its runs, timed or not, include those on the perfect crystal, and any on an element, but not those behind its hull of competing phases."]}}